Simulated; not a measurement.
{"formula": "Sc4Cu2Ga5", "space_group": "P2/m", "property": "Bader charges", "method": {"name": "r²SCAN, with Bader's analysis of the density", "program": "our DFT code", "known_error": "In our tests on over 100 crystals, our DFT code's and VASP's mean charges of an element differed by 0.01 e in the median, and by about 0.3 e at most, in perchlorates, where our DFT code's match a calculation with all the electrons."}, "notes": ["Sites are numbered by element in the order of the structure's list, and are given only where an element's atoms differ by 0.05 e or more.", "A Bader charge is not an oxidation state: in a salt it's usually smaller, and in an alloy it also counts how the atoms share the space.", "Our own script averages the atoms' charges, and gives any maximum of the density on a bond between two like atoms of a non-metal or metalloid to those atoms.", "Electrons between the atoms, as in an electride, count as an atom's unless the density has a maximum there."], "structure": {"cell": {"a": 6.783, "b": 3.222, "c": 8.818, "beta": 94.43}, "sites": [["Sc", "2m", 0.2388, 0, 0.5594], ["Sc", "2m", 0.3277, 0, 0.1211], ["Cu", "2n", 0.4367, 0.5, 0.3659], ["Ga", "1b", 0, 0.5, 0], ["Ga", "2n", 0.062, 0.5, 0.3033], ["Ga", "2n", 0.3157, 0.5, 0.8374]], "relaxed_in": "r²SCAN", "starting_structure": "a calculated one from the Alexandria database"}, "values": {"mean_charges_e": {"Sc": 1.48, "Cu": -0.98, "Ga": -0.79}, "charges_of_unlike_sites_e": {"Ga1": -0.68, "Ga2": -0.82, "Ga3": -0.83}, "mean_basin_volumes_Å3": {"Sc": 11.6, "Cu": 18.1, "Ga": 21.9}}, "ground_state": {"method": "r²SCAN", "program": "our DFT code", "energy_above_hull_meV_per_atom": 121, "magnetic_order": "none"}, "run_times": {"this_property": ["Our DFT code, r²SCAN single point with Bader charges (11 atoms, 480 k-points): 18 s on 16 vCPUs (Intel Xeon)."]}}